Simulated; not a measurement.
{"formula": "Sc2MgGaN", "space_group": "P4/mmm", "property": "orbital make-up of the electronic states", "method": {"name": "r²SCAN, with Löwdin's projections of the states", "program": "our DFT code", "known_error": "In our tests on 61 crystals, our DFT code and VASP agreed within 0.05 eV on a centre and 1 point on a share nine times in ten, but another choice of orbitals often changes a share by 10 to 60% of itself, and typically moves a centre by 0.1 eV, or by 0.3 for an early metal's d and 0.7 for a metal's p."}, "notes": ["Our DFT code projects the states on free atoms' orbitals, made orthogonal by Löwdin's method, and our own script averages over energy, so counts and shares are approximate.", "A shell's centre is the mean energy of the middle 80% of its filled states, over all its element's atoms, and its marks are the means around their 10% and 90% points. Its count includes its share of the bonds, so a formally empty shell has one too.", "What a shell has below the lowest energy that is counted, as in the 2s bands of N, O and F, is left out, so its count can be short.", "Energies are from the Fermi level, and states are counted down to −12 eV, or −17 for Ga 4s. A shell may have gaps between its marks, so its centre is a mean and needn't be a level. Weight in a distant band can pull a mark far out, and the centre too.", "Densities of states are of both spins, and are converged to about 5%, except beside narrow peaks and in dips. Those at the Fermi level are averaged over about 0.1 eV, so beside a steep edge they take in its tail.", "The rest of the states lies in shells that aren't named, such as most elements' outer s, or in no orbital, as between the atoms. Most metals' empty p shells aren't projected on, so their neighbours' counts and shares take in part of that weight.", "The d shell of Sc is wide enough to take in part of the neighbours' states, so its weight in the filled states and at the Fermi level can be too high."], "structure": {"cell": {"a": 4.384, "c": 4.198}, "sites": [["Sc", "2e", 0, 0.5, 0.5], ["Mg", "1a", 0, 0, 0], ["Ga", "1c", 0.5, 0.5, 0], ["N", "1b", 0, 0, 0.5]], "relaxed_in": "r²SCAN", "starting_structure": "a calculated one from the Alexandria database"}, "values": {"filled_shells": {"Sc 3d": {"electrons_per_atom": 1.7, "centre_eV": -2.43, "lower_mark_eV": -5.5, "upper_mark_eV": -0.6}, "Ga 4s": {"electrons_per_atom": 1.3, "centre_eV": -6.4, "lower_mark_eV": -7.4, "upper_mark_eV": -3.9}, "Ga 4p": {"electrons_per_atom": 3.1, "centre_eV": -1.73, "lower_mark_eV": -4.1, "upper_mark_eV": -0.7}, "N 2p": {"electrons_per_atom": 4.5, "centre_eV": -4.34, "lower_mark_eV": -5.5, "upper_mark_eV": -2.8}}, "states_at_the_fermi_level_per_eV_per_atom": 0.076, "mean_states_per_eV_per_atom_in_ranges_from_the_fermi_level": {"−1.5 to 0 eV": 0.43, "−0.3 to 0 eV": 0.11, "0 to 0.3 eV": 0.18, "0 to 1.5 eV": 0.44}, "shares_at_the_fermi_level_percent": {"Sc 3d": 85, "Ga 4p": 9, "N 2p": 2, "the rest": 4}, "states_at_the_fermi_level_per_eV_per_atom_of_its_element": {"Sc 3d": 0.16, "Ga 4s": 0.001, "Ga 4p": 0.035, "N 2p": 0.007}}, "ground_state": {"method": "r²SCAN", "program": "our DFT code", "energy_above_hull_meV_per_atom": 78, "magnetic_order": "none"}, "notes_on_the_results": {"notes": ["Within 1.5 eV of the Fermi level the density of states, per eV and atom and averaged over about 0.1 eV, is highest (0.85) at +1.25 eV. Within 1.5 eV of the Fermi level it is lowest (0.060) at −0.05 eV."]}, "run_times": {"this_property": ["Our DFT code, r²SCAN single point with density of states (5 atoms, 576 k-points, 3,600-point k-mesh for the density of states): 17 s on 4 vCPUs (AMD EPYC)."]}}